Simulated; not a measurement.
{"formula": "Ca6Cu2Sn", "space_group": "Immm", "property": "Mössbauer parameters", "of": {"nucleus": "119Sn"}, "method": {"name": "r²SCAN", "program": "dft", "known_error": "In our tests its isomer shifts missed 27 measured ones by 0.12 mm/s on average, and its splittings were typically a quarter off, and too large for tin(II)."}, "notes": ["The parameters are for atoms at rest. Velocities are for the γ ray of 23.87 keV. The splitting has the sign of eQVzz, for the excited level's tabulated quadrupole moment Q of −132 mb (Stone, IAEA, INDC(NDS)-0833, 2021). A site's number counts its element's sites in the structure's order.", "The isomer shift is against CaSnO₃ or SnO₂, from the density at the nucleus by a straight line that is fitted to the measured shifts of 27 sites. How well it ranks similar crystals hasn't been tested.", "Spin–orbit coupling is left out, which can move the gradients at and beside Sn. In our tests it moved some heavy elements' by next to nothing, and Bi's in Bi₂Se₃ by over half."], "values": {"sites": {"Sn1": {"isomer_shift_mm_per_s": 1.81, "quadrupole_splitting_mm_per_s": -0.6, "Vzz_1e21_V_per_m2": 6.97, "asymmetry": 0.46, "Vzz_axis": "along b"}, "Sn2": {"isomer_shift_mm_per_s": 1.96, "quadrupole_splitting_mm_per_s": 0.33, "Vzz_1e21_V_per_m2": -3.88, "asymmetry": 0.49, "Vzz_axis": "along b"}}, "mean_isomer_shift_mm_per_s": 1.89}, "structure": {"cell": {"a": 9.702, "b": 10.337, "c": 10.548}, "sites": [["Ca", "8l", 0, 0.2979, 0.2356], ["Ca", "8m", 0.2038, 0, 0.1752], ["Ca", "8n", 0.2835, 0.3154, 0], ["Cu", "4g", 0, 0.1224, 0], ["Cu", "4i", 0, 0, 0.3864], ["Sn", "2b", 0, 0.5, 0.5], ["Sn", "2d", 0.5, 0, 0.5]], "relaxed_in": "r²SCAN", "starting_structure": "a calculated one from the Alexandria database"}, "ground_state": {"method": "r²SCAN", "program": "dft", "energy_above_hull_meV_per_atom": 47, "magnetic_order": "none"}, "notes_on_the_results": {"notes": ["At Sn2, a coarser mesh of k-points changes the quadrupole splitting by 0.03 mm/s.", "By Löwdin's projections, Sn1's valence shell holds 1.49 s and 3.69 p electrons, of which the p orbital along the axis of Vzz holds 1.19 electrons, and the two across it 1.25 each on average; Sn2's valence shell holds 1.50 s and 3.63 p electrons, of which the p orbital along the axis of Vzz holds 1.22 electrons, and the two across it 1.21 each on average. These counts move charge from anions to cations, so they compare only between sites with like neighbours, and to about 0.03 electron. In our tests an imbalance of under 0.2 electron followed the gradient poorly. In a few test crystals an s electron was worth about +3.6 mm/s of shift, and a p electron −0.4."]}, "run_times": {"this_property": ["r²SCAN single point with electric field gradients, 2 runs (18 atoms): 14 s (192 k-points) and 21 s (360 k-points) on 16 vCPUs (AMD EPYC).", "r²SCAN single point (18 atoms, 192 k-points): 51 s on 16 vCPUs (Intel Xeon).", "Together these used 23 vCPU-minutes."]}}